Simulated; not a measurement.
{"formula": "Cu2SO4", "space_group": "Fddd", "property": "orbital make-up of the electronic states", "method": {"name": "r²SCAN+rVV10, with Löwdin's projections of the states", "program": "our DFT code", "known_error": "In our tests on 61 crystals, our DFT code and VASP agreed within 0.05 eV on a centre and 1 point on a share nine times in ten, but another choice of orbitals often changes a share by 10 to 60% of itself, and typically moves a centre by 0.1 eV, or by 0.3 for an early metal's d and 0.7 for a metal's p."}, "notes": ["Our DFT code projects the states on free atoms' orbitals, made orthogonal by Löwdin's method, and our own script averages over energy, so counts and shares are approximate.", "A shell's centre is the mean energy of the middle 80% of its filled states, over all its element's atoms, and its marks are the means around their 10% and 90% points. Its count includes its share of the bonds, so a formally empty shell has one too.", "Energies are from the valence-band top, and states are counted down to −12 eV. A shell may have gaps between its marks, so its centre is a mean and needn't be a level. Weight in a distant band can pull a mark far out, and the centre too.", "The shares of the highest filled and the lowest empty state are means over any states that are degenerate with them. Those within 0.3 eV can differ, since a flatter band nearby can outweigh that state.", "The remaining notes are on the crystal's structure and ground state.", "r²SCAN binds monovalent Cu in oxides too weakly against divalent Cu and the metal, by about 0.1 eV for each Cu atom in our test against measurement. So it makes Cu₂O unstable against CuO and Cu, though the real one is stable.", "r²SCAN+rVV10 puts Cu's and Ag's filled d levels too high, so such a compound's gap is typically 0.8 to 1.5 eV too narrow, and can close."], "caution": "Some of these results are doubtful; see the notes after them.", "structure": {"origin_choice": 2, "cell": {"a": 4.298, "b": 10.917, "c": 14.481}, "sites": [["Cu", "16g", 0.125, 0.125, 0.4303], ["S", "8a", 0.125, 0.125, 0.125], ["O", "32h", 0.0709, 0.2971, 0.4355]], "relaxed_in": "r²SCAN+rVV10", "starting_structure": "a calculated one from the Materials Project"}, "values": {"filled_shells": {"Cu 3d": {"electrons_per_atom": 9.7, "centre_eV": -1.46, "lower_mark_eV": -2.8, "upper_mark_eV": -0.7}, "S 3p": {"electrons_per_atom": 1.2, "centre_eV": -9.35, "lower_mark_eV": -10.3, "upper_mark_eV": -5.6}, "O 2p": {"electrons_per_atom": 4.7, "centre_eV": -6.05, "lower_mark_eV": -9.7, "upper_mark_eV": -3.4}}, "shares_within_0.3_eV_of_the_valence_band_top_percent": {"Cu 3d": 77, "O 2p": 16, "S 3p": 1, "the rest": 6}, "shares_within_0.3_eV_of_the_conduction_band_bottom_percent": {"Cu 3d": 28, "O 2p": 7, "the rest": 64}, "shares_of_the_highest_filled_state_percent": {"Cu 3d": 75, "O 2p": 19, "the rest": 5}, "shares_of_the_lowest_empty_state_percent": {"Cu 3d": 31, "O 2p": 6, "the rest": 64}}, "ground_state": {"method": "r²SCAN+rVV10", "program": "our DFT code", "energy_above_hull_meV_per_atom": 86, "magnetic_order": "none"}, "notes_on_the_results": {"notes": ["What a shell has below the lowest energy that is counted, as in the 2s bands of N, O and F, is left out, so its count can be short. That limit may run through a band here, so the marks and centres of S 3p may depend on it.", "The rest of the states lies in shells that aren't named, such as most elements' outer s, or in no orbital, as between the atoms. At the conduction-band bottom it is so large that the named shells are a poor description. Most metals' empty p shells aren't projected on, so their neighbours' counts and shares take in part of that weight."]}, "run_times": {"this_property": ["Our DFT code, r²SCAN+rVV10 single point with density of states (14 atoms, 7×7×7 k-mesh, 15×15×15 k-mesh for the density of states): 30 s on 16 vCPUs (AMD EPYC)."]}}